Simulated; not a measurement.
{"formula": "CaZnOS", "space_group": "P6_3mc", "property": "point defect", "of": {"defect": "Ca vacancy"}, "method": {"name": "r²SCAN supercell at one k-point, searched from several starting structures in PBEsol, corrected for its size, and set against HSE06's band edges", "program": "VASP 6.6.1, with our DFT code for the band edges and the permittivity, and pydefect 0.10.1 for the correction", "known_error": "This sort of defect wasn't checked systematically, but donors' levels deeper than 0.1 eV were 0.4 eV from measured ones on average, and anion vacancies' 0.6 eV, and localised holes were up to 0.8 eV too deep; formation energies were 0.5 eV off for Schottky and Frenkel pairs, nearly all in halides, and a like calculation of neutral oxygen vacancies was 0.8 eV off."}, "notes": ["At a charge of 0 or above, the vacancy's holes can bond the anions around it in many ways. So further starting structures brought those anions together, or moved one towards the empty site. The most promising new structures, if any, were also relaxed in r²SCAN, and count where it finds them clearly lower. A still lower one isn't ruled out.", "The remaining notes are on the crystal's structure and ground state.", "The gap in r²SCAN is typically 20 to 30% too narrow, by our tests."], "caution": "Some of these results are doubtful; see the notes after them.", "values": {"host_band_gap_eV": 4.04, "stable_charges": [4, -1, -2], "transition_levels": [{"charges": "+4/-1", "above_valence_band_eV": 1.01, "below_conduction_band_eV": 3.03}, {"charges": "-1/-2", "above_valence_band_eV": 1.31, "below_conduction_band_eV": 2.73, "kind": "hole localised at the defect"}], "formation_energy_with_fermi_level_at_valence_band_top_eV": {"+4": 0.1, "+3": 1.65, "+2": 2.26, "0": 5.03, "-1": 5.15, "-2": 6.46}, "formation_energy_with_fermi_level_in_mid_gap_eV": 2.42, "growth_for_these_energies": {"favours_the_defect": "most", "chemical_potentials_from_elements_at_0_K_eV": {"Ca": -4.13}, "in_equilibrium_with": ["the phases into which the crystal would decompose, in its place", "solid CaO from the Materials Project", "solid ZnS from the Materials Project", "solid ZnO from the Materials Project", "solid CaSO₄ from the Materials Project"]}, "opposite_growth": {"chemical_potentials_from_elements_at_0_K_eV": {"Ca": -2.96}, "in_equilibrium_with": ["the phases into which the crystal would decompose, in its place", "elemental Zn", "solid ZnS from the Materials Project", "solid CaS from the Materials Project"], "adds_to_formation_energy_eV": 1.17}, "unpaired_electrons": {"+4": 0, "-1": 1, "-2": 0}, "capture_of_a_carrier": {"charge_before": -1, "captures": "electron", "zero_phonon_line_eV": 2.73, "relaxation_energy_eV": 0.71, "mean_phonon_energy_meV": 37, "huang_rhys_factor": 19.2, "classical_barrier_to_nonradiative_capture_eV": 1.43, "emission_peak_if_radiative_eV": 2.01, "emission_width_at_300_K_eV": 0.49}}, "structure": {"cell": {"a": 3.75, "c": 11.333}, "sites": [["Ca", "2b", "1/3", "2/3", 0], ["Zn", "2a", 0, 0, 0.229], ["O", "2a", 0, 0, 0.0616], ["S", "2b", "1/3", "2/3", 0.3107]], "relaxed_in": "r²SCAN", "starting_structure": "a calculated one from the Materials Project"}, "ground_state": {"method": "r²SCAN", "program": "our DFT code", "energy_above_hull_meV_per_atom": 5, "magnetic_order": "none"}, "notes_on_the_results": {"notes": ["Charges from +4 to −2 were calculated, in a supercell of 56 atoms whose images lie 9.9 Å apart. There, at one mean-value k-point, away from Γ, VASP relaxed 30 defect structures with PBEsol, and then, with r²SCAN, the best at each charge that the defect held. A relaxation stops, often at its first step in the second functional, once it is predicted to gain under 4 meV more in the first or 8 meV in the second, and that gain is counted. One that runs out of steps may have up to 50 meV left. The size correction (after Kumagai and Oba) uses a static permittivity of 10.3.", "Aligned by the mean electrostatic potential, HSE06's valence-band top lies 0.49 eV below r²SCAN's, and its conduction-band bottom 0.15 eV above r²SCAN's, whose gap is 3.40 eV with the supercell's settings. Unless it is said below, a deep level stays put while those edges move, so its depth changes by that edge's shift.", "The level (+4/−1) takes more than one electron at once (negative U), and there the charge +3 lies 0.54 eV higher, +2 lies 0.14 eV higher, +1 lies at most 2.02 eV higher (as −1 with free holes) and 0 lies 0.89 eV higher. At the level (−1/−2) the hole is localised on a single O (one with 2 Ca and 1 Zn neighbours). Its energy is taken from the orbital that it empties, in the distorted cell with that orbital filled, since r²SCAN would spread it out, and moves with the valence-band top from r²SCAN to HSE06.", "At a charge of −2, its 3 nearest O (at first 2.28 Å away) move about 0.35 Å outwards. At a charge of +4, one S atom nearby moves 3.1 Å, into the empty site, and then has 3 O at 1.57 Å. At a charge of −1 the defect has the localised hole. 81% of its orbital is on one O. The O's bond to Zn, of 1.84 Å, lengthens by 0.06 Å, and its 2 bonds to Ca, of 2.16 Å, lengthen by 0.18 Å.", "At a charge of +2 it or the atoms near it can rearrange, but the best such structure that was found misses being stable by 0.14 eV where it comes nearest: one S atom nearby moves 2.5 Å, into the empty site, and then has 2 O at 1.67 Å.", "These energies put the crystal 5 meV per atom above its competing phases of other formulas, which is within the functional's error, so it is taken as level with them, which narrows the chemical potentials' range or fixes them.", "At a charge of −1 the defect can capture an electron from the conduction-band bottom, which frees 2.73 eV. The atoms then move, by 2.0 amu^½ Å in mass-weighted distance, and give 0.71 eV to phonons, so the emission peaks at 2.01 eV. Of that relaxation, 0.20 eV is the correction for the cell's size, mostly for the ions' polarisation beyond it. The motion and its forces are only those within the cell. By the forces that set off that motion, the phonons' mean energy is 37 meV, and so the Huang–Rhys factor is 19. That makes the band 0.38 eV wide at half its height in the cold, and 0.49 eV at 300 K. The two states' parabolas cross 1.4 eV up, which is the classical barrier to capture without light. Any error in HSE06's gap passes into these energies. Stiff modes rule the phonons' mean energy, so the Huang–Rhys factor is a lower bound. In our tests in GaN, this method's emission peaks were 0.15 to 0.9 eV too low.", "O₂ is taken as no richer than at 1000 K and 1 bar, and all else is at 0 K. With the Fermi level less than 0.81 eV below the conduction-band bottom its energy is below zero, so it would form until it had pushed the Fermi level back.", "The size correction reaches 2.1 eV, so the energy at a charge of +4 is less sure. At a charge of +4 it has in effect become S on Ca's site beside a vacancy of S. No barrier to that change was calculated, so a plain vacancy may persist, with other levels. Only the nearest neighbours are listed, so longer bonds may be left out. HSE06 often makes so wide a gap too narrow, by a few tenths of an eV or, in the widest, by over 2 eV, so levels may lie further from one edge or both than is given, and one just inside the true gap may be missed. The edges' error also passes into the formation energies of charged states, and of those with a shallow or localised carrier."]}, "run_times": {"this_property": ["Our DFT code, r²SCAN single point (8 atoms, 72 k-points): 8 s on 4 vCPUs (Intel Xeon Platinum 8223CL).", "Our DFT code, HSE06 single point (8 atoms, 50 k-points): 16 s on 16 vCPUs (Intel Xeon).", "Our DFT code, r²SCAN single point with band energies (8 atoms, 192 k-points, bands at 4 k-points): 11 s on 4 vCPUs (Intel Xeon).", "Our DFT code, r²SCAN DFPT Γ-point phonons, permittivity and Born charges with their ground state (8 atoms, 72 k-points, further k-points of its own for the field's response): 42 s on 4 vCPUs (AMD EPYC).", "pydefect, finite-size charge corrections, 37 runs: 2 to 4 s each on 4 vCPUs, summing to 94 s.", "Its runs, timed or not, include those on the perfect crystal, and any on an element, but not those behind its hull of competing phases."]}}